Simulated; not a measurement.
{"material": "amorphous Ga₀.₆Ge₀.₄O₁.₇ on GaN", "family": "amorphous insulators on GaN and silicon carbide", "design": {"channel": "GaN", "host": "Ga", "guest": "Ge", "share": 0.4, "nitrogen": 0}, "what": "one cell of amorphous Ga₀.₆Ge₀.₄O₁.₇", "formula": "Ga26Ge17O73", "method": "Quenched from the melt with the learned potential PET-MAD, which also gave the vibrations, and relaxed with its cell in r²SCAN (our DFT code). The gap with vibrations is from one snapshot, so its difference from the gap at rest is noisy. A gap is at Γ. It passes over one filled level for every 20 anions, and up to as many empty ones that are spread over fewer than ten atoms. The optical permittivity is from r²SCAN in VASP.", "check_against_measurements": {"summary": "Barriers for holes were compared with 18 photoemission values from three groups, mostly of simple oxides on GaN. A change of insulator within one group's values was 0.63 eV off, against 1.03 eV for predicting no change, but among the metal oxides alone it was hardly better than predicting no change. Barriers for electrons failed the same check (1.6 eV off, no better than no change), and oxynitrides, the interface's own dipole and the other properties are unchecked.", "properties": {"barrier for holes": {"bar": "missed, with an error in a change of 0.63 eV, where 0.5 was allowed and predicting no change gives 1.03", "least_change_taken_as_resolved": "0.65 eV"}}, "failed": {"barrier for electrons": "an error in a change of 1.63 eV, against a bar of 0.50 and 1.60 for predicting no change"}}, "known_limit": "Against 12 measured cases on GaN and SiC, ten of this method's conduction edges were within about 0.8 eV, as often high as low. MgO's was about 3 eV too low, and that of an oxide of Al and Ti 1.5 eV too high. So a change in the barrier for electrons between insulators was no better than predicting none.", "caveats": ["By our own rule, a cell is partly crystallised if its cations' strongest Bragg peak is over half a perfect crystal's. Glassy ones have 0.15 to 0.4 of it, and some lie between.", "The hybrid's gaps of these glasses can miss those of real films by about 2 eV either way. Silica's is 9.9 eV against a measured 8.9 (Afanas'ev and Stesmans, 2000), and MgO's barriers on GaN are 2.3 eV for holes and 0.1 for electrons, against a measured 1.2 and 2.8 (Supardan and colleagues, 2019)."], "quench_ps": 13.8, "partly_crystallised": false, "density_g_cm3": 4.278, "optical_permittivity_zz": 2.936, "gap_ev": {"r2scan": 2.962, "hse06": 4.137, "dielectric_dependent_pbe0": 5.816, "dielectric_dependent_pbe0_with_vibrations": 5.537}, "cations": {"Ga": {"anions_around": 4.269, "median_bond_angstrom": 1.87}, "Ge": {"anions_around": 4.059, "median_bond_angstrom": 1.747}}, "largest_force_left_ev_angstrom": 0.035, "structure_from_learned_potential": {"lattice_angstrom": [[11.822, 0.0, 0.0], [0.0, 11.822, 0.0], [0.0, 0.0, 11.822]], "sites_fractional": [["O", 0.6287, 0.8566, 0.3116], ["O", 0.4653, 0.8806, 0.0449], ["O", 0.9604, 0.8196, 0.5753], ["O", 0.3272, 0.4476, 0.4293], ["O", 0.9992, 0.5521, 0.8796], ["O", 0.7925, 0.6762, 0.205], ["O", 0.1314, 0.925, 0.1065], ["Ge", 0.723, 0.5573, 0.7173], ["O", 0.9523, 0.0341, 0.4504], ["O", 0.981, 0.2855, 0.6942], ["O", 0.5589, 0.0872, 0.17], ["O", 0.9516, 0.2862, 0.1471], ["O", 0.5793, 0.2803, 0.931], ["O", 0.7787, 0.216, 0.8069], ["Ga", 0.4357, 0.3396, 0.4257], ["O", 0.0585, 0.5071, 0.6831], ["Ge", 0.0572, 0.5322, 0.5329], ["Ga", 0.9494, 0.4235, 0.7756], ["O", 0.5905, 0.2964, 0.4476], ["O", 0.2515, 0.5522, 0.8753], ["O", 0.3638, 0.2103, 0.3841], ["Ge", 0.9125, 0.0106, 0.3102], ["Ge", 0.4472, 0.1766, 0.6687], ["Ga", 0.4963, 0.0397, 0.0402], ["Ge", 0.0483, 0.369, 0.2279], ["O", 0.4479, 0.4611, 0.8305], ["Ga", 0.7721, 0.9618, 0.9565], ["O", 0.7322, 0.7428, 0.4528], ["O", 0.9292, 0.5844, 0.4911], ["Ga", 0.6516, 0.1631, 0.5115], ["Ga", 0.7281, 0.5872, 0.0158], ["Ga", 0.956, 0.2079, 0.9984], ["O", 0.506, 0.4165, 0.2878], ["O", 0.4343, 0.7016, 0.7531], ["Ge", 0.2705, 0.2193, 0.2754], ["O", 0.9775, 0.481, 0.2862], ["Ga", 0.8331, 0.5177, 0.2419], ["O", 0.4163, 0.6669, 0.4995], ["O", 0.7647, 0.3559, 0.2557], ["O", 0.7848, 0.8932, 0.8247], ["Ge", 0.1882, 0.8485, 0.7624], ["O", 0.965, 0.3423, 0.9175], ["Ga", 0.8581, 0.7094, 0.5373], ["O", 0.3107, 0.8916, 0.8282], ["O", 0.9611, 0.7638, 0.045], ["Ga", 0.6527, 0.883, 0.4747], ["O", 0.5993, 0.4962, 0.0581], ["O", 0.2529, 0.3324, 0.9365], ["O", 0.7856, 0.6931, 0.6869], ["Ge", 0.3865, 0.602, 0.8465], ["Ga", 0.6394, 0.0082, 0.2685], ["Ga", 0.5748, 0.4299, 0.9183], ["Ga", 0.5449, 0.7445, 0.0662], ["O", 0.9425, 0.0521, 0.6868], ["O", 0.2065, 0.3293, 0.71], ["O", 0.906, 0.868, 0.2888], ["O", 0.5857, 0.824, 0.6136], ["Ge", 0.1039, 0.299, 0.608], ["O", 0.7654, 0.9381, 0.5845], ["O", 0.2385, 0.0816, 0.2319], ["Ga", 0.8522, 0.193, 0.6758], ["Ga", 0.6717, 0.6979, 0.3072], ["O", 0.3883, 0.2398, 0.7935], ["O", 0.1539, 0.9415, 0.6508], ["O", 0.2066, 0.7499, 0.9891], ["O", 0.6013, 0.557, 0.6378], ["Ga", 0.0193, 0.0321, 0.8239], ["Ga", 0.51, 0.6839, 0.6202], ["O", 0.6827, 0.7312, 0.0022], ["O", 0.3523, 0.069, 0.6345], ["O", 0.3187, 0.2913, 0.1563], ["O", 0.1749, 0.612, 0.4947], ["O", 0.71, 0.5415, 0.3432], ["Ge", 0.2673, 0.3965, 0.0663], ["O", 0.5398, 0.6654, 0.2041], ["Ga", 0.8567, 0.8088, 0.1526], ["O", 0.1633, 0.111, 0.8032], ["Ge", 0.1238, 0.0653, 0.1424], ["O", 0.583, 0.1354, 0.651], ["O", 0.7727, 0.9288, 0.1032], ["Ge", 0.9143, 0.9572, 0.5704], ["O", 0.6371, 0.0547, 0.9407], ["O", 0.1538, 0.7176, 0.7176], ["O", 0.422, 0.3114, 0.601], ["Ge", 0.0851, 0.8274, 0.008], ["O", 0.0732, 0.8892, 0.8639], ["Ge", 0.3483, 0.3792, 0.7202], ["O", 0.8508, 0.509, 0.0761], ["O", 0.1124, 0.157, 0.0256], ["Ga", 0.274, 0.1809, 0.9125], ["O", 0.6898, 0.5296, 0.8649], ["Ga", 0.4875, 0.5171, 0.1733], ["O", 0.7968, 0.1951, 0.5384], ["O", 0.8205, 0.4516, 0.6966], ["O", 0.7899, 0.2089, 0.0383], ["O", 0.4292, 0.6828, 0.969], ["O", 0.1395, 0.1631, 0.5606], ["Ga", 0.3439, 0.8218, 0.9619], ["Ga", 0.6485, 0.399, 0.3466], ["Ge", 0.2083, 0.0783, 0.6595], ["Ga", 0.9866, 0.469, 0.0087], ["O", 0.1169, 0.4362, 0.104], ["Ga", 0.8077, 0.2255, 0.1929], ["O", 0.3269, 0.5164, 0.6612], ["O", 0.7861, 0.0933, 0.2768], ["Ge", 0.694, 0.1926, 0.922], ["O", 0.3615, 0.0798, 0.9826], ["O", 0.139, 0.2867, 0.3047], ["O", 0.999, 0.0869, 0.2193], ["Ge", 0.3144, 0.5628, 0.5164], ["Ga", 0.7147, 0.8402, 0.705], ["O", 0.6188, 0.0343, 0.4274], ["O", 0.075, 0.3881, 0.4956], ["Ga", 0.1276, 0.5921, 0.7978], ["O", 0.9191, 0.0638, 0.9358], ["O", 0.3555, 0.5085, 0.0927]]}, "structure_after_r2scan": {"lattice_angstrom": [[11.715, -0.232, -0.291], [-0.232, 12.005, 0.289], [-0.291, 0.289, 11.654]], "sites_fractional": [["O", 0.6334, 0.8565, 0.3059], ["O", 0.4699, 0.8807, 0.0432], ["O", 0.9635, 0.8246, 0.5765], ["O", 0.3245, 0.4497, 0.4229], ["O", 0.9957, 0.55, 0.8764], ["O", 0.7935, 0.6724, 0.2011], ["O", 0.1588, 0.9299, 0.0939], ["Ge", 0.725, 0.5583, 0.7193], ["O", 0.9634, 0.036, 0.4437], ["O", 0.9773, 0.2872, 0.6945], ["O", 0.5674, 0.0923, 0.1599], ["O", 0.9529, 0.2782, 0.1572], ["O", 0.589, 0.2843, 0.9269], ["O", 0.7806, 0.2174, 0.8], ["Ga", 0.4366, 0.3477, 0.4316], ["O", 0.0575, 0.5074, 0.6802], ["Ge", 0.0532, 0.5363, 0.527], ["Ga", 0.9466, 0.4197, 0.774], ["O", 0.5904, 0.2928, 0.4536], ["O", 0.2501, 0.5549, 0.8726], ["O", 0.3637, 0.2137, 0.403], ["Ge", 0.913, 0.0047, 0.3051], ["Ge", 0.4468, 0.1876, 0.6751], ["Ga", 0.4985, 0.0388, 0.0318], ["Ge", 0.05, 0.3656, 0.237], ["O", 0.4465, 0.465, 0.8382], ["Ga", 0.7714, 0.9662, 0.9506], ["O", 0.7254, 0.7322, 0.4554], ["O", 0.928, 0.5962, 0.4821], ["Ga", 0.64, 0.1525, 0.5108], ["Ga", 0.7325, 0.5939, 0.0197], ["Ga", 0.9586, 0.2039, 0.0055], ["O", 0.5071, 0.4201, 0.2938], ["O", 0.4385, 0.7027, 0.7531], ["Ge", 0.265, 0.2158, 0.2916], ["O", 0.9843, 0.4765, 0.2889], ["Ga", 0.8383, 0.5142, 0.2442], ["O", 0.4167, 0.6681, 0.4898], ["O", 0.7607, 0.3494, 0.2516], ["O", 0.7873, 0.9006, 0.8204], ["Ge", 0.1784, 0.853, 0.7588], ["O", 0.9625, 0.3411, 0.9222], ["Ga", 0.8612, 0.7124, 0.5386], ["O", 0.3076, 0.8879, 0.8267], ["O", 0.9634, 0.772, 0.0551], ["Ga", 0.6492, 0.8752, 0.4679], ["O", 0.6021, 0.4981, 0.0626], ["O", 0.2546, 0.3332, 0.9392], ["O", 0.7925, 0.6937, 0.6906], ["Ge", 0.3875, 0.604, 0.8499], ["Ga", 0.6368, 0.0079, 0.268], ["Ga", 0.5807, 0.4314, 0.9232], ["Ga", 0.553, 0.7501, 0.0632], ["O", 0.9418, 0.0526, 0.6843], ["O", 0.2097, 0.3311, 0.7096], ["O", 0.8996, 0.8625, 0.298], ["O", 0.5876, 0.8193, 0.6096], ["Ge", 0.0991, 0.3051, 0.6089], ["O", 0.77, 0.9314, 0.5733], ["O", 0.2296, 0.079, 0.2545], ["Ga", 0.8502, 0.1878, 0.6716], ["Ga", 0.6784, 0.6892, 0.3083], ["O", 0.3903, 0.2454, 0.7992], ["O", 0.1458, 0.9519, 0.6467], ["O", 0.2025, 0.744, 0.9938], ["O", 0.5964, 0.5581, 0.6423], ["Ga", 0.0169, 0.0321, 0.828], ["Ga", 0.5068, 0.6818, 0.6199], ["O", 0.683, 0.7323, 0.9916], ["O", 0.3454, 0.0833, 0.6397], ["O", 0.3118, 0.2854, 0.167], ["O", 0.174, 0.6126, 0.4839], ["O", 0.7201, 0.5315, 0.3437], ["Ge", 0.2648, 0.3917, 0.071], ["O", 0.5467, 0.665, 0.2037], ["Ga", 0.8564, 0.8106, 0.1546], ["O", 0.1607, 0.1128, 0.8056], ["Ge", 0.1304, 0.059, 0.1419], ["O", 0.5773, 0.1369, 0.6553], ["O", 0.7683, 0.9241, 0.0986], ["Ge", 0.9199, 0.9601, 0.5666], ["O", 0.6345, 0.0561, 0.9304], ["O", 0.1424, 0.7245, 0.7131], ["O", 0.4302, 0.325, 0.6074], ["Ge", 0.0901, 0.8282, 0.0114], ["O", 0.0689, 0.8887, 0.8622], ["Ge", 0.3527, 0.3855, 0.7225], ["O", 0.8558, 0.5112, 0.0788], ["O", 0.1172, 0.1606, 0.0284], ["Ga", 0.2724, 0.1856, 0.9159], ["O", 0.699, 0.5299, 0.8697], ["Ga", 0.4906, 0.5196, 0.1727], ["O", 0.7912, 0.1808, 0.5312], ["O", 0.8153, 0.4544, 0.693], ["O", 0.7934, 0.2016, 0.0363], ["O", 0.4286, 0.6834, 0.9739], ["O", 0.1299, 0.1746, 0.5601], ["Ga", 0.3419, 0.8161, 0.9644], ["Ga", 0.6535, 0.3901, 0.3475], ["Ge", 0.2015, 0.0879, 0.6611], ["Ga", 0.9837, 0.4665, 0.0096], ["O", 0.1175, 0.4305, 0.1084], ["Ga", 0.8024, 0.2239, 0.192], ["O", 0.3288, 0.5191, 0.6553], ["O", 0.7883, 0.0877, 0.2757], ["Ge", 0.6955, 0.1935, 0.9141], ["O", 0.3582, 0.0809, 0.9857], ["O", 0.1373, 0.2812, 0.321], ["O", 0.9923, 0.0615, 0.1925], ["Ge", 0.3129, 0.5624, 0.506], ["Ga", 0.7216, 0.8362, 0.7018], ["O", 0.6069, 0.0279, 0.4247], ["O", 0.064, 0.3952, 0.4932], ["Ga", 0.1224, 0.5966, 0.7956], ["O", 0.9195, 0.0642, 0.9361], ["O", 0.3537, 0.5054, 0.0946]]}, "run_times": ["r²SCAN and HSE06 on the channel's crystal in our DFT code (4 atoms): 11 s on 16 vCPUs (Intel Xeon).", "melt, quench and vibrations of the glass with PET-MAD, 6 runs (116 atoms): 2,116 to 2,447 s each on 4 vCPUs (AMD EPYC).", "r²SCAN relaxation of the glass in our DFT code, 6 runs (116 atoms): 174 to 456 s each on 16 vCPUs (AMD EPYC, Intel Xeon).", "levels of the glass in our DFT code, once with HSE06 and twice with dielectric-dependent PBE0, 6 runs (116 atoms): 401 to 1,393 s each on 16 vCPUs (AMD EPYC).", "melt and quench of the insulator on the channel with PET-MAD, 10 runs (304 atoms): 1,415 to 4,714 s each on 16 vCPUs (AMD EPYC).", "r²SCAN relaxation of the stack in our DFT code, 10 runs (394 atoms): 307 to 777 s each on 16 vCPUs (AMD EPYC, Intel Xeon)."]}